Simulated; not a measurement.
{"formula": "Y3Co3In", "space_group": "Cmcm", "property": "Bader charges", "method": {"name": "r²SCAN, with Bader's analysis of the density", "program": "our DFT code", "known_error": "In our tests on over 100 crystals, our DFT code's and VASP's mean charges of an element differed by 0.01 e in the median, and by about 0.3 e at most, in perchlorates, where our DFT code's match a calculation with all the electrons."}, "notes": ["Sites are numbered by element in the order of the structure's list, and are given only where an element's atoms differ by 0.05 e or more.", "A Bader charge is not an oxidation state: in a salt it's usually smaller, and in an alloy it also counts how the atoms share the space.", "Our own script averages the atoms' charges, and gives any maximum of the density on a bond between two like atoms of a non-metal or metalloid to those atoms.", "Electrons between the atoms, as in an electride, count as an atom's unless the density has a maximum there.", "The remaining notes are on the crystal's structure and ground state.", "r²SCAN puts the magnetic metals Cr, Fe and Co too low in energy beside many of their compounds, so one that has been made can seem unstable, most of all where that element is among its competing phases.", "r²SCAN can give a metal moments that are too large, or that the real one lacks, and can choose the wrong order."], "values": {"mean_charges_e": {"Y": 1.49, "Co": -1.24, "In": -0.75}, "charges_of_unlike_sites_e": {"Co1": -1.42, "Co2": -1.15}, "mean_basin_volumes_Å3": {"Y": 16.9, "Co": 21.8, "In": 25.9}}, "structure": {"cell": {"a": 4.319, "b": 10.029, "c": 13.106}, "sites": [["Y", "4c", 0, 0.0126, 0.25], ["Y", "8f", 0, 0.2987, 0.1046], ["Co", "4c", 0, 0.7096, 0.25], ["Co", "8f", 0, 0.4056, 0.6047], ["In", "4a", 0, 0, 0]], "relaxed_in": "r²SCAN", "starting_structure": "a calculated one from the Open Quantum Materials Database"}, "ground_state": {"method": "r²SCAN", "program": "our DFT code", "energy_above_hull_meV_per_atom": 100, "magnetic_order": "antiferromagnetic"}, "run_times": {"this_property": ["Our DFT code, r²SCAN single point with Bader charges (28 atoms, 162 k-points, spin-polarised): 3.1 min on 16 vCPUs (Intel Xeon)."]}}